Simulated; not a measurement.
{"formula": "ZnS", "space_group": "F-43m", "property": "a dopant's or impurity's charge states, levels and formation energy", "of": {"defect": "Y on Zn's site"}, "series": ["Guests on Zn's site in ZnS (F-43m)", "Y on Zn's site in different crystals"], "results": {"r²SCAN": {"method": {"name": "r²SCAN supercell at one k-point, searched from several starting structures in PBEsol, corrected for its size, and set against HSE06's band edges, with the energies of the states that are stable or nearly so from a larger supercell of 128 atoms", "program": "VASP 6.6.1 for the supercells and the alignment of the band edges, and our DFT code for the host's permittivities, gap in HSE06 and competing phases, with our own scripts for the search, the relaxations and the size correction", "known_error": "As it's run here, 16 levels of single donors were 0.12 eV from measured ones on average, or 39% of their mean depth. It gave no value for 4 more, which may be the harder ones. The tests of the method as it's run here weren't blind: the calculation, and our rules for which values count, were refined after results on those cases had been seen, though nothing was fitted to them. With earlier builds and no larger supercell, a blind test missed our pass mark on 20 donors, whose depths were 0.15 eV from measured ones on average (75% of the mean depth). Formation energies were checked only for 8 interstitial 3d metals in Si, and were 0.43 eV (16%) from measured ones on average, and mostly too low.", "formation_energies": "They are VASP's, all raised by 0.01 eV, which is our DFT code's difference from it on single points at a charge of +1, each with its own elements. That is because VASP's PAW files here are lighter."}, "values": {"host_band_gap_in_HSE06_eV": 3.38, "stable_charges": [1, 0], "transition_levels": [{"charges": "+1/0", "rests_on": "a hydrogen-like model with r²SCAN's band mass", "above_valence_band_eV": 3.34, "below_conduction_band_eV": 0.04, "kind": "shallow donor"}], "formation_energy_with_fermi_level_at_valence_band_top_eV": {"+1": -0.46, "0": 2.88, "-1": 6.33}, "formation_energy_with_fermi_level_in_mid_gap_eV": 1.23, "growth_for_these_energies": {"favours_the_defect": "most", "chemical_potentials_from_elements_at_0_K_eV": {"Y": -3.08, "Zn": 0.0}, "in_equilibrium_with": ["elemental Zn", "solid Y₂S₃ (structure by analogy)"]}}, "bader_charges": {"method": "Bader's partition of r²SCAN's density in our DFT code, on VASP's structures and spins, in units of e. They are usually much smaller than formal charges.", "by_the_cell's_charge": {"+1": {"guest": 1.99, "atom_that_it_replaces": 0.97, "nearest_neighbours": [{"element": "S", "count": 4, "mean_charge": -1.09, "in_the_perfect_crystal": -0.97}]}}}, "second_code": {"method": "Our DFT code repeated the stable states in r²SCAN as single points on VASP's structures and spins, with its own PAW files and its own energies of the elements. It then searched each for a lower electronic state, with the spin free and the atoms held. The structures, the band edges, any change in a larger supercell and any hydrogen-like estimate are taken from the first calculation, so those aren't checked.", "formation_energy_from_the_elements_in_mid_gap": {"VASP_eV": -1.86, "dft_eV": -1.85, "difference_as_percent": 0.5}, "search_by_charge": {"+1": "It found no state more than 0.05 eV lower."}}}, "HSE06": {"method": {"name": "HSE06 supercell at one k-point, with the atoms relaxed from where r²SCAN left them after a search in PBEsol, and corrected for its size, with r²SCAN's changes of energy in a larger supercell of 128 atoms", "program": "Our DFT code, after the semilocal runs in VASP 6.6.1, with our own scripts for the search, the relaxations and the size correction", "known_error": "As it's run here, 19 levels of single donors were 0.10 eV from measured ones on average, or 32% of their mean depth. It gave no value for 1 more, which may be the harder ones. The tests of the method as it's run here weren't blind: the calculation, and our rules for which values count, were refined after results on those cases had been seen, though nothing was fitted to them. With an earlier build of VASP, no larger supercell and the atoms held, a blind test missed our pass mark on 20 donors, whose depths were 0.13 eV from measured ones on average (59% of the mean depth)."}, "values": {"host_band_gap_eV": 3.38, "stable_charges": [1, 0], "transition_levels": [{"charges": "+1/0", "rests_on": "a hydrogen-like model with r²SCAN's band mass", "above_valence_band_eV": 3.34, "below_conduction_band_eV": 0.04, "kind": "shallow donor"}]}}, "DD-RSH-CAM": {"method": {"name": "DD-RSH-CAM supercell at one k-point, with the atoms relaxed from where r²SCAN left them after a search in PBEsol, and corrected for its size, with r²SCAN's changes of energy in a larger supercell of 128 atoms", "program": "Our DFT code, after the semilocal runs in VASP 6.6.1, with our own scripts for the search, the relaxations and the size correction", "known_error": "As it's run here, 20 levels of single donors were 0.15 eV from measured ones on average, or 50% of their mean depth, and mostly too deep. The tests of the method as it's run here weren't blind: the calculation, and our rules for which values count, were refined after results on those cases had been seen, though nothing was fitted to them. With an earlier build of VASP, no larger supercell and the atoms held, a blind test missed our pass mark on 17 donors, whose depths were 0.19 eV from measured ones on average (79% of the mean depth)."}, "values": {"host_band_gap_eV": 4.09, "stable_charges": [1, 0, -1], "transition_levels": [{"charges": "+1/0", "above_valence_band_eV": 4.02, "below_conduction_band_eV": 0.08, "doubt": "One of its states may have a widely spread carrier, so it is less sure"}, {"charges": "0/-1", "above_valence_band_eV": 4.04, "below_conduction_band_eV": 0.06, "doubt": "One of its states may have a widely spread carrier, so it is less sure"}]}}}, "agreement": "The functionals r²SCAN, HSE06 and DD-RSH-CAM agree that this defect can turn positive (a donor level), but not on whether it can also turn negative (an acceptor level): in r²SCAN and HSE06 it is stable at a charge of +1 and 0; in DD-RSH-CAM at +1, 0 and −1. A level counts here however deep it is, and needn't dope the crystal. The one level that can be compared is (+1/0): r²SCAN, HSE06 and DD-RSH-CAM put it 99%, 99% and 98% of the way up their gaps, and differ by 1% of the gap. In r²SCAN and HSE06 it is taken as shallow, with a hydrogen-like model's depth. These results aren't independent: the hybrids start from r²SCAN's structures and spins, or from each other's, and try no other charge, and r²SCAN takes HSE06's band edges.", "formation_energy_from_the_elements_in_mid_gap": {"about": "The guest comes from its element at 0 K, and any atom that it replaces returns to its own, so no compound limits their chemical potentials. The Fermi level is in the middle of HSE06's gap, and each method has its own lowest charge there. The elements have r²SCAN's structures and magnetic orders in each method, but for weak moments and moves worth under 0.05 eV, and any change that r²SCAN found in a larger supercell is added in each. Unless it's noted otherwise, the r²SCAN and rev-vdW-DF2 values are VASP's, shifted by our DFT code's difference from it on single points in r²SCAN. The HSE06 value comes from the same code and supercells as its levels, with no dispersion forces. The rev-vdW-DF2 value comes from single points in VASP on r²SCAN's structures and spins, at each charge within 0.5 eV of the lowest in r²SCAN. HSE06's and rev-vdW-DF2's formation energies haven't been checked against measurements. HSE06's value rests on elemental Y, and a hybrid is poorly suited to a metal with partly filled d bands.", "r²SCAN": {"program": "VASP, shifted towards our DFT code", "charge": 1, "energy_eV": -1.85}, "HSE06": {"program": "our DFT code", "charge": 1, "energy_eV": -1.73, "by_charge_with_fermi_level_at_valence_band_top_eV": {"+1": -3.42}}, "rev-vdW-DF2": {"program": "VASP, shifted towards our DFT code", "charge": 1, "energy_eV": -1.6}, "agreement": {"on_the_sign": "they agree", "spread_eV": 0.25, "spread_as_percent_of_the_mean_size": 14}}, "explaining_quantities": {"about": "These are for the first supercell, and the charges that came out stable, except those whose energy is only an estimate. Each functional relaxes from the last one's structure, and stops once it's predicted to gain under 8 meV more (16 in r²SCAN, after its first step), so distances may be a few hundredths of an Å off its own minimum, or still the last one's. One k-point can split bonds that should be equal, by as much as 6% for a soft centre in a narrow gap, and so a splitting of that size doesn't show a real distortion. A guest's move off its site may be false too. Orbitals are Kohn–Sham ones at the supercell's one k-point, which misses the band edges, and count from that functional's own valence-band top with no correction for the cell's charge, so they aren't transition levels. The nearest atoms needn't all be bonded.", "host_band_edges_on_r²SCAN's_structure_with_the_mean_potentials_aligned": {"r²SCAN": {"valence_band_top_eV": 0.0, "conduction_band_bottom_eV": 2.7}, "HSE06": {"valence_band_top_eV": -0.45, "conduction_band_bottom_eV": 2.92}}, "host_static_permittivity_in_r²SCAN_principal_values": [8.5, 8.5, 8.5], "r²SCAN": {"moments_and_shares": "within VASP's atomic spheres", "nearest_atoms_of_the_replaced_atom_Å": {"S": [2.33, 2.33, 2.34, 2.34]}, "by_charge": {"+1": {"no_atom_moved_in_this_functional": true, "nearest_atoms_Å": {"S": [2.55, 2.55, 2.57, 2.58]}, "guest_off_its_site_Å": 0.11, "largest_move_of_a_host_atom_Å": 0.27, "the_cell's_moment_μB": 0, "highest_filled_orbital": {"eV": -0.17, "percent_on_the_guest": 1}, "lowest_empty_orbital": {"eV": 3.44, "percent_on_the_guest": 76}}}}, "HSE06": {"moments_and_shares": "Hirshfeld's and Voronoi's, in our DFT code", "nearest_atoms_of_the_replaced_atom_Å": {"S": [2.33, 2.33, 2.34, 2.34]}, "by_charge": {"+1": {"nearest_atoms_Å": {"S": [2.54, 2.54, 2.54, 2.54]}, "guest_off_its_site_Å": 0.09, "largest_move_of_a_host_atom_Å": 0.25, "the_cell's_moment_μB": 0, "highest_filled_orbital": {"eV": -0.21, "percent_on_the_guest": 1}, "lowest_empty_orbital": {"eV": 4.22, "percent_on_the_guest": 37}}}}, "DD-RSH-CAM": {"moments_and_shares": "Hirshfeld's and Voronoi's, in our DFT code", "nearest_atoms_of_the_replaced_atom_Å": {"S": [2.33, 2.33, 2.34, 2.34]}, "by_charge": {"+1": {"nearest_atoms_Å": {"S": [2.54, 2.54, 2.55, 2.56]}, "guest_off_its_site_Å": 0.11, "largest_move_of_a_host_atom_Å": 0.26, "the_cell's_moment_μB": 0, "highest_filled_orbital": {"eV": -0.22, "percent_on_the_guest": 1}, "lowest_empty_orbital": {"eV": 4.91, "percent_on_the_guest": 31}}, "0": {"nearest_atoms_Å": {"S": [2.55, 2.55, 2.55, 2.7]}, "guest_off_its_site_Å": 0.38, "largest_move_of_a_host_atom_Å": 0.33, "the_cell's_moment_μB": 1, "moment_on_the_guest_μB": 0.32, "highest_filled_orbital": {"eV": 3.4, "percent_on_the_guest": 28}, "lowest_empty_orbital": {"eV": 5.03, "percent_on_the_guest": 5}}, "-1": {"nearest_atoms_Å": {"S": [2.55, 2.56, 2.58, 2.67], "Zn": [2.87]}, "guest_off_its_site_Å": 0.22, "largest_move_of_a_host_atom_Å": 1.08, "the_cell's_moment_μB": 0, "highest_filled_orbital": {"eV": 2.55, "percent_on_the_guest": 13}, "lowest_empty_orbital": {"eV": 5.01, "percent_on_the_guest": 13}}}}}, "structure": {"host": {"relaxed_in": "r²SCAN", "relaxed_by": "our DFT code", "cell": {"a": 5.39}, "sites": [["Zn", "4a", 0, 0, 0], ["S", "4c", 0.25, 0.25, 0.25]], "starting_structure": "a measured one from the Crystallography Open Database"}, "defect_in_r²SCAN": {"supercell_vectors_Å": [[-8.085, 0.0, 8.085], [0.0, 8.085, 8.085], [-8.085, 8.085, 0.0]], "the_16_nearest_atoms_from_the_guest_by_charge_Å": {"+1": [["S", -1.52, -1.4, 1.49], ["S", 1.5, -1.4, -1.52], ["S", 1.44, 1.57, 1.44], ["S", -1.45, 1.55, -1.45], ["Zn", 2.75, -2.65, 0.01], ["Zn", 0.01, -2.65, 2.75], ["Zn", -0.04, -2.65, -2.78], ["Zn", -2.78, -2.65, -0.04], ["Zn", 2.73, 0.09, 2.73], ["Zn", -2.75, 0.08, -2.75], ["Zn", -2.77, 0.14, 2.74], ["Zn", 2.74, 0.14, -2.77], ["Zn", -0.05, 2.85, 2.72], ["Zn", 2.72, 2.85, -0.05], ["Zn", 0.02, 2.84, -2.75], ["Zn", -2.75, 2.84, 0.02]]}}}, "notes": {"on all the methods": ["Charges from +1 to −1 were calculated, in a supercell of 54 atoms whose images lie 11.4 Å apart. There, at one mean-value k-point, away from Γ, VASP relaxed 46 defect structures with PBEsol, and then, with r²SCAN, the best at each charge that the defect held. A relaxation stops, often at its first step in the second functional, once it is predicted to gain under 4 meV more in the first or 8 meV in the second (16 after its first step), and that gain is counted. One that runs out of steps may have up to 50 meV left. The size correction (after Kumagai and Oba) uses a static permittivity of 8.5. Of the structures in PBEsol, 28 began from random distortions, at charges of +1, 0 and −1. Where PBEsol left other forms near the best there, the lowest few were relaxed in r²SCAN too. Last, one in PBEsol began from the best structure of a nearby charge. That stage, with its finds carried to nearby charges, lowered the first supercell's own state by 0.06 eV at 0 and 0.09 eV at −1.", "Only the nearest neighbours are listed, so longer bonds may be left out.", "Every value leaves out spin–orbit coupling, which in r²SCAN narrows the host's gap by 0.02 eV (1%).", "The host was relaxed with its symmetry kept. On a coarser k-mesh that both codes took, VASP's gap with the supercell's PAW files differs from our DFT code's in HSE06 by −0.023 eV (−0.7%), and in DD-RSH-CAM by −0.018 eV (−0.4%).", "DD-RSH-CAM's share of exact exchange comes from the electronic permittivity in r²SCAN, and wasn't made self-consistent. Fitted to the screening in the random-phase approximation on r²SCAN's bands, its inverse range is 1.30 Å⁻¹.", "The search can still miss a lower structure. In 91 settled defects of a random sample, twelve further random starting structures at each charge that they held lowered the least energy at some Fermi level by over 0.1 eV in 11, in r²SCAN's first supercell. The median of those falls was 0.4 eV (17% of the gap), and the largest 1.9 eV. Counting unstable charges too, 27 of 424 states fell by over 0.1 eV. This record's values include no such further random structures.", "At a charge of 0 and −1, the stage with random starts replaced the search's earlier state, for a gain of under 0.5 eV. That earlier state didn't go on to any larger supercell or hybrid, where it could be the lower. ", "To scale any error here, 0.1 eV is 3% of this crystal's gap in HSE06. The tests and other runs of ours that the methods' notes cite mostly used earlier builds of the programs."], "on r²SCAN": ["Aligned by the mean electrostatic potential, HSE06's valence-band top lies 0.45 eV below r²SCAN's, and its conduction-band bottom 0.22 eV above r²SCAN's, whose gap is 2.70 eV with the supercell's settings. Unless it is said below, a deep level stays put while those edges move, so its depth changes by that edge's shift.", "With r²SCAN, VASP also relaxed the states that are stable or nearly so in a larger supercell, of 128 atoms whose images lie 15.2 Å apart, and corrected them likewise. That changed their energies by −0.04 eV at +1, −0.06 eV at 0 and 0.00 eV at −1. The results include those changes, while the structures are the first cell's. Any other charge takes the change of the nearest one that was repeated. Counting from the valence-band top, the first cell alone gave (+1/0) shallow, about 0.038 eV from the conduction-band bottom by a hydrogen-like model.", "The level (+1/0) is shallow: no deeper state of its electron was found by a search that began in PBEsol, and a hydrogen-like model with a calculated band mass of 0.2 free-electron masses binds it by roughly 0.038 eV. No negative state was found to be stable in the gap (though the crossing (+1/−1) lies only 0.02 eV inside the conduction band).", "At a charge of +1, it has 4 S at 2.55 to 2.58 Å, where Zn had 4 S at 2.33 Å.", "At a charge of −1 it or the atoms near it can rearrange, but the best such structure that was found misses being stable by 0.08 eV where it comes nearest: it has 4 S at 2.57 to 2.70 Å and 1 Zn at 2.83 Å, where Zn had 4 S at 2.33 Å, and one Zn atom has moved 1.2 Å towards the defect's site.", "With the Fermi level less than 0.46 eV above the valence-band top its energy is below zero, so it would form until it had pushed the Fermi level back.", "HSE06 often makes so wide a gap too narrow, by a few tenths of an eV or, in the widest, by over 2 eV, so levels may lie further from one edge or both than is given, and one just inside the true gap may be missed. The edges' error also passes into the formation energies of charged states, and of those with a shallow or localised carrier.", "The chemical potentials rest on energies at 0 K in r²SCAN, by our DFT code, of the elements, the host and any competing phases, each relaxed within its symmetry and searched for lower magnetic states in small cells. Those phases were picked from lists of known and predicted crystals by earlier calculations and learned potentials' estimates, so one may have been missed. Unmeasured cells that seem to be only the host with a little of the guest weren't counted."], "on HSE06": ["Our DFT code then relaxed the perfect cell and four of the defect's structures in HSE06, on the same lattice. The perfect cell's atoms hardly moved. The valence-band top is the perfect cell's highest level, moved by HSE06's step from its k-point to the true top, and the gap of 3.4 eV is HSE06's by our DFT code.", "At each structure's end our DFT code searched for a lower electronic state, with the net spin free. The atoms were held in that search, so it can miss a state that is lower only once they have moved. For the states that count it found none more than 0.03 eV lower.", "With r²SCAN, VASP also relaxed the states that are stable or nearly so in a larger supercell, of 128 atoms whose images lie 15.2 Å apart, and corrected them likewise. That changed their energies by −0.04 eV at +1, −0.06 eV at 0 and 0.00 eV at −1. HSE06 wasn't run in that cell, and its energies at those charges are given the same changes. Any other charge takes the change of the nearest one that was repeated.", "As the Fermi level rises through the gap, the defect's charge goes from +1 to 0. (+1/0) is shallow: no deeper state of its electron was found, and a hydrogen-like model with a calculated band mass of 0.2 free-electron masses binds it by roughly 0.038 eV. No negative state was found to be stable in the gap (though the crossing (+1/−1) lies only 0.12 eV inside the conduction band).", "Counting from the valence-band top, the study from r²SCAN's energies, in the same gap, has (+1/0) shallow, about 0.038 eV from the conduction-band bottom by a hydrogen-like model.", "At a charge of +1, it has 4 S at 2.54 Å, where Zn had 4 S at 2.33 Å.", "At a charge of −1 it can rearrange, but the best such structure that was found misses being stable by 0.28 eV where it comes nearest: it has 4 S at 2.56 to 2.68 Å and 1 Zn at 2.85 Å, where Zn had 4 S at 2.33 Å, and one Zn atom has moved 1.1 Å towards the defect's site.", "The defect's own relaxation in HSE06 gained 0.00 eV at +1, 0.01 eV at 0 and 0.03 eV at −1.", "A shallow level's depth isn't the hybrid's own, since the model takes the mass and permittivity that the study in r²SCAN used. HSE06 often makes so wide a gap too narrow, by a few tenths of an eV or, in the widest, by over 2 eV, so levels may lie further from one edge or both than is given, and one just inside the true gap may be missed."], "on DD-RSH-CAM": ["Our DFT code then relaxed the perfect cell and four of the defect's structures in DD-RSH-CAM, on the same lattice. The perfect cell's atoms hardly moved. The valence-band top is the perfect cell's highest level, moved by DD-RSH-CAM's step from its k-point to the true top, and the gap of 4.1 eV is DD-RSH-CAM's by our DFT code. DD-RSH-CAM's share of exact exchange falls from 100% at short range to 18% at long range, which is the inverse of the crystal's electronic permittivity, and is half way between at 0.4 Å.", "A carrier that is widely spread in r²SCAN isn't shown to be localised in the hybrid. Such an electron's level is less sure.", "At each structure's end our DFT code searched for a lower electronic state, with the net spin free. The atoms were held in that search, so it can miss a state that is lower only once they have moved. For the states that count it found none more than 0.03 eV lower.", "With r²SCAN, VASP also relaxed the states that are stable or nearly so in a larger supercell, of 128 atoms whose images lie 15.2 Å apart, and corrected them likewise. That changed their energies by −0.04 eV at +1, −0.06 eV at 0 and 0.00 eV at −1. DD-RSH-CAM wasn't run in that cell, and its energies at those charges are given the same changes. Any other charge takes the change of the nearest one that was repeated.", "As the Fermi level rises through the gap, the defect's charge goes from +1 to 0, then −1. (+1/0) lies 4.02 eV above the valence-band top and 0.08 eV below the conduction-band bottom. (0/−1) lies 4.04 eV above the valence-band top and 0.06 eV below the conduction-band bottom.", "Counting from the valence-band top, the study from r²SCAN's energies, in HSE06's gap of 3.4 eV, has (+1/0) shallow, about 0.038 eV from the conduction-band bottom by a hydrogen-like model.", "At a charge of +1, it has 4 S at 2.55 Å, where Zn had 4 S at 2.33 Å. At a charge of 0, with one unpaired electron and 32% of the atoms' spin on one Y, it has 4 S at 2.55 to 2.70 Å, where Zn had 4 S at 2.33 Å, and lies 0.4 Å off the site. At a charge of −1, it has 4 S at 2.55 to 2.67 Å and 1 Zn at 2.87 Å, where Zn had 4 S at 2.33 Å, and one Zn atom has moved 1.1 Å towards the defect's site.", "The defect's own relaxation in DD-RSH-CAM gained 0.01 eV at +1, 0.02 eV at 0 and 0.07 eV at −1.", "The charge 0 is stable by only 0.01 eV, which is within this method's error, so it may not be stable at all. The level (0/−1) lies so near the conduction-band bottom that the charge −1 may not be stable."]}, "run_times": ["HSE06 single point, with a search for lower states, in our DFT code (54 atoms): 116 s on 8 vCPUs (AMD EPYC).", "HSE06 relaxation, with a search for lower states, in our DFT code, 5 runs (54 atoms): 53 to 268 s each on 8 vCPUs (AMD EPYC).", "HSE06 band edges of the host in our DFT code (2 atoms): 4 s on 16 vCPUs (AMD EPYC).", "DD-RSH-CAM single point, with a search for lower states, in our DFT code (54 atoms): 165 s on 8 vCPUs (AMD EPYC).", "DD-RSH-CAM relaxation, with a search for lower states, in our DFT code, 5 runs (54 atoms): 70 to 381 s each on 8 vCPUs (AMD EPYC, Intel Xeon).", "DD-RSH-CAM band edges of the host in our DFT code (2 atoms): 7 s on 16 vCPUs (AMD EPYC).", "HSE06 single point of a reference in our DFT code, 2 runs (2 atoms): 15 to 20 s each on 8 vCPUs (AMD EPYC).", "r²SCAN single point, with a search for lower states, in our DFT code, 2 runs (54 atoms): 27 to 119 s each on 8 vCPUs (AMD EPYC, Intel Xeon).", "r²SCAN single point of a reference in our DFT code, 2 runs (2 atoms): 3 to 18 s each on 8 vCPUs (AMD EPYC, Intel Xeon)."]}